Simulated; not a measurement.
{"formula": "Cs3Ce3SnS8", "space_group": "R-3m", "property": "magnetic ground state among collinear orders", "method": {"name": "r²SCAN+rVV10", "program": "dft", "known_error": "On compounds of Ce, Yb and the actinides in our tests, it told rightly whether a magnet has a net moment or is an antiferromagnet in 29 of 41, and gave moments to 30 of 43 that have no magnetic order. Its competing phases and elements may have used any of our builds. Put on one zero, their energies agreed within 0.13 meV per atom in nine of ten, but about one magnetic run in fifty ended in another state."}, "notes": ["The moments are spins alone, and a site's is that within a sphere whose radius is about 0.4 of its atom's shortest bond.", "The values with spin–orbit coupling rest on a further run, with no atom moved and the spins started along c. All the others leave it out. A small change in Ce's spin doesn't show that the coupling matters little.", "The polarisation is averaged over about 0.1 eV.", "r²SCAN leaves the 4f electron of trivalent Ce at the Fermi level, which can make an insulator a metal. A partly filled 4f shell has several states in r²SCAN, and a calculation can end in one that is up to 0.1 eV per atom above the lowest.", "r²SCAN+rVV10 can give a metal moments that are too large, or that the real one lacks, and can choose the wrong order.", "The moment on Ce is the spin alone, without the orbital moment, which opposes the spin and is usually larger."], "caution": "Some of these results are doubtful; see the notes after them.", "structure": {"cell": {"a": 8.247, "c": 24.443}, "sites": [["Cs", "9d", 0.5, 0, 0.5], ["Ce", "9e", 0.5, 0, 0], ["Sn", "3a", 0, 0, 0], ["S", "6c", 0, 0, 0.2713], ["S", "18h", 0.175, 0.825, 0.6074]], "relaxed_in": "r²SCAN+rVV10", "starting_structure": "a calculated one from the Alexandria database"}, "values": {"magnetic_order": "ferromagnetic", "kind_of_order_is_decided_in_this_method": false, "net_moment_μB_per_formula_unit": 2.42, "magnetisation_T": 0.059, "site_moments_μB": {"Ce": 0.82}, "spin_polarisation_at_fermi_level_percent": 89, "with_spin_orbit": {"sizes_of_spin_moments_μB": {"Ce": 0.81}, "net_spin_moment_μB_per_formula_unit": 2.7}, "without_it_on_the_same_k_points": {"sizes_of_spin_moments_μB": {"Ce": 0.83}, "net_spin_moment_μB_per_formula_unit": 2.77}, "list_of_orders": [{"order": "spins opposed in 2/3 of the Ce–Ce pairs at 4.12 Å and 2/3 at 8.49 Å", "energy_meV_per_magnetic_atom": -108}, {"order": "spins opposed in 2/3 of the Ce–Ce pairs at 4.12 Å and 1/3 at 8.49 Å", "energy_meV_per_magnetic_atom": -106}, {"order": "spins opposed in none of the Ce–Ce pairs at 4.12 Å and all at 8.49 Å", "energy_meV_per_magnetic_atom": -0.5}, {"order": "parallel spins", "energy_meV_per_magnetic_atom": 0}]}, "ground_state": {"method": "r²SCAN+rVV10", "program": "dft", "energy_above_hull_meV_per_atom": 58}, "notes_on_the_results": {"notes": ["By their coarse meshes of k-points, the list's energies can be several meV off.", "The magnetic order is undecided, since the lowest states are too close to rank with confidence. One of them has opposed spins and no net moment, and the values are for another.", "This is the lowest state found from five collinear starts. The list's distances and energies, per Ce, are from rougher runs with fewer k-points, on the structure relaxed from parallel spins. With the two compared states relaxed and with the full k-points, the lowest of them no longer lies lower. The list leaves out the state without moments, which lies at +226.", "In our runs on such 4f spins, the parallel order and the best opposed one mostly lie within a few meV, so a difference this large probably comes from another filling of the 4f orbitals. So the order is in doubt.", "The list's differences are far larger than the final runs', so its states probably have other fillings of the orbitals, and those differences aren't couplings of the spins."]}}